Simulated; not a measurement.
{"formula": "Y4Cu2ZnAl", "space_group": "R-3m", "property": "orbital make-up of the electronic states", "method": {"name": "r²SCAN, with Löwdin's projections of the states", "program": "our DFT code", "known_error": "In our tests on 61 crystals, our DFT code and VASP agreed within 0.05 eV on a centre and 1 point on a share nine times in ten, but another choice of orbitals often changes a share by 10 to 60% of itself, and typically moves a centre by 0.1 eV, or by 0.3 for an early metal's d and 0.7 for a metal's p."}, "notes": ["Our DFT code projects the states on free atoms' orbitals, made orthogonal by Löwdin's method, and our own script averages over energy, so counts and shares are approximate.", "A shell's centre is the mean energy of the middle 80% of its filled states, over all its element's atoms, and its marks are the means around their 10% and 90% points. Its count includes its share of the bonds, so a formally empty shell has one too.", "In our tests against measurement (in arXiv:1505.05245 and arXiv:2007.11150), r²SCAN put the d states of Zn and Cd 1.6 to 3.2 eV too high.", "Energies are from the Fermi level, and states are counted down to −12 eV, or −17 for Y 4d, Zn 3d and Al 3p. A shell may have gaps between its marks, so its centre is a mean and needn't be a level. Weight in a distant band can pull a mark far out, and the centre too.", "Densities of states are of both spins, and are converged to about 5%, except beside narrow peaks and in dips. Those at the Fermi level are averaged over about 0.1 eV, so beside a steep edge they take in its tail.", "The rest of the states lies in shells that aren't named, such as most elements' outer s, or in no orbital, as between the atoms. Most metals' empty p shells aren't projected on, so their neighbours' counts and shares take in part of that weight.", "The d shell of Y is wide enough to take in part of the neighbours' states, so its weight in the filled states and at the Fermi level can be too high."], "structure": {"cell": {"a": 5.009, "c": 24.477}, "sites": [["Y", "6c", 0, 0, 0.1228], ["Y", "6c", 0, 0, 0.3729], ["Cu", "6c", 0, 0, 0.2466], ["Zn", "3a", 0, 0, 0], ["Al", "3b", 0, 0, 0.5]], "relaxed_in": "r²SCAN", "starting_structure": "a calculated one from the Alexandria database"}, "values": {"filled_shells": {"Y 4d": {"electrons_per_atom": 2.2, "centre_eV": -1.9, "lower_mark_eV": -4.4, "upper_mark_eV": -0.3}, "Cu 3d": {"electrons_per_atom": 9.7, "centre_eV": -2.97, "lower_mark_eV": -3.2, "upper_mark_eV": -2.6}, "Zn 3d": {"electrons_per_atom": 9.9, "centre_eV": -7.26, "lower_mark_eV": -7.3, "upper_mark_eV": -7.2}, "Al 3p": {"electrons_per_atom": 2.6, "centre_eV": -1.82, "lower_mark_eV": -4.0, "upper_mark_eV": -0.4}}, "states_at_the_fermi_level_per_eV_per_atom": 0.68, "mean_states_per_eV_per_atom_in_ranges_from_the_fermi_level": {"−1.5 to 0 eV": 0.66, "−0.3 to 0 eV": 0.71, "0 to 0.3 eV": 0.82, "0 to 1.5 eV": 0.69}, "shares_at_the_fermi_level_percent": {"Y 4d": 62, "Al 3p": 11, "Cu 3d": 6, "the rest": 21}, "states_at_the_fermi_level_per_eV_per_atom_of_its_element": {"Y 4d": 0.84, "Cu 3d": 0.15, "Zn 3d": 0.01, "Al 3p": 0.6}}, "ground_state": {"method": "r²SCAN", "program": "our DFT code", "energy_above_hull_meV_per_atom": 48, "magnetic_order": "none"}, "notes_on_the_results": {"notes": ["Within 1.5 eV of the Fermi level the density of states, per eV and atom and averaged over about 0.1 eV, is highest (1.16) at the upper end of that range. Within 1.5 eV of the Fermi level it is lowest (0.21) at +0.95 eV."]}, "run_times": {"this_property": ["Our DFT code, r²SCAN single point with density of states (8 atoms, 8×8×8 k-mesh, 15×15×15 k-mesh for the density of states): 21 s on 16 vCPUs (AMD EPYC)."]}}